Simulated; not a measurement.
{"property": "core-level binding energies and their shifts (XPS)", "surface": "bare Mo(110)", "species": "Hf(MeCp)2Me(OMe) (methoxo(methyl)bis(methylcyclopentadienyl)hafnium), after a reaction on the surface. Its Hf is bonded to 1 Mo of the surface; 4 of its C are each bonded to 2 Mo of the surface; 1 of its H is bonded to 2 Mo of the surface; 3 of its C are each bonded to 1 Mo of the surface; 1 of its H is bonded to 1 Mo of the surface. It has rearranged. Within the adsorbate 4 Hf–C and 1 C–H bonds opened and 1 Hf–H bond formed.", "structure_from": "r²SCAN+rVV10 in our DFT code relaxed it, after a search with a learned potential. That search was for the whole adsorbate and met this product on the way, so other products may lie lower, and the barrier to it wasn't calculated. In that functional it lies at -3.98 eV from the clean slab and the free adsorbate.", "series": ["Core levels of the products of the adsorption of compounds of Hf on bare Mo(110), changing the ligands", "Core levels of the products of the adsorption of Hf(MeCp)2Me(OMe) on the close-packed faces of bare metals, changing the metal", "Core levels of the products of the adsorption of Hf(MeCp)2Me(OMe) on the metals, nitrides and oxides that meet in selective deposition, changing the surface"], "slab": "The slab was cut from the bulk crystal, with 4 atomic layers. The lowest 2 are held at the bulk's places. Its pattern was then repeated in a wider cell. Here its cell has 88 Mo, Hf, 14 C, 20 H and O in all, on 1.54 nm², which makes 0.65 of the added species per nm².", "definition": "A binding energy is the energy that takes one electron out of that atom's core shell, with the other electrons relaxed and the nuclei held, as in the main line of an X-ray photoelectron spectrum (XPS). It counts from the Fermi level. For a shift from a gas, the clean face's work function is added. A shift is this line less the other, so that a positive one is a higher binding energy. Its initial-state part is the change in the depth of the shell's Kohn–Sham level without a hole, and its final-state part is the rest, which is negative where the hole is better screened. Satellites, multiplets and vibrations are left out.", "method": "Plane-wave PAW DFT in VASP 6.6.1, in r²SCAN, RPBE and PBEsol, all on that one structure, with a cutoff of 450 eV, real-space projectors, Gaussian smearing of 0.15 eV, a shifted 3×3 mesh, and the Coulomb kernel cut off across the vacuum. The PAW files are Mo_sv, Hf_sv_GW, C, H and O. Each energy is the difference of two self-consistent total energies, with and without the hole (ΔSCF). The hole is spherical and has no spin, and the rest of the core is frozen. The runs have no spin. The electron goes to the Fermi level. Our own classical correction, for a charge and its mirror image with the calculated dipole, takes out the repulsion of the hole's periodic images. Charges are Bader's, from critic2, and count the hole's own. They're only a rough guide to a shift, since a hole makes its atom's basin swell, and the border between two atoms of one element moves easily. So a species' gain of Bader electrons overstates what the hole draws from the slab, most of all where its atom is bonded to the surface. A bond here is a distance within about 0.4 Å of the sum of two covalent radii.", "scale": "The calculation gives only differences, so each functional is made to match one measured line of each element, which no shift depends on: Hf 4f7/2 at 14.2 eV from the Fermi level in hafnium (as given by the X-Ray Data Booklet); C 1s at 290.84 eV in CH4 gas (as given by Wang and Chong, 2025); O 1s at 539.9 eV in H2O gas (as given by Ozaki et al., 2016); Mo 3d5/2 at 227.9 eV from the Fermi level in molybdenum (as given by the X-Ray Data Booklet).", "known_errors": "Our lab check was on faces of metals, clean and with atoms or small molecules. r²SCAN missed 19 measured shifts of the substrate's own top atoms by 0.07 eV on average, or 20% of their mean size (RPBE by 0.06 eV and PBEsol by 0.06 eV), and by 0.1 at most, and had the right sign in 15 of the 15 of 0.2 eV or more. It missed 34 binding energies by 0.20 eV on average, or 0.05% (RPBE by 0.26 eV and PBEsol by 0.27 eV), and by 0.7 at most. In a change of those from one species or surface to another it missed by 0.29 eV, or 23% of the changes' mean size. That met our own marks. It had no case like this one, with such a species on this sort of substrate, so these values' errors may be larger. A transition metal's own line in a compound is less sure: r²SCAN missed 6 measured shifts of Ti, Cr, Fe and Co between gases by 0.45 eV on average, or 18% (HSE06 by 0.30 eV). The scale of Hf is set in a metallic crystal, and carries over to other materials less well. On such scales r²SCAN's binding energies of gases were off from measurements by -0.1 to +0.1 eV for Sn, -1.2 to -0.3 eV for Ti, -1.1 to -0.3 eV for Cr, +0.3 to +0.4 eV for Fe and +0.2 to +0.9 eV for Co (at most 0.3%), and no other element was tested. A distance between such a line and another element's has that error too, and shifts between like compounds should be surer. On the molecules by which we chose the PAW files, r²SCAN's shifts differed on average from those of all-electron PySCF, whose whole core relaxes, by 0.04 eV for Hf (2%; 3 molecules; 0.25 eV in the final-state part alone), 0.05 eV for C (1%; 10 molecules; 0.03 eV in the final-state part alone), 0.03 eV for O (2%; 8 molecules; 0.05 eV in the final-state part alone) and 0.17 eV for Mo (3%; 4 molecules; 0.04 eV in the final-state part alone). In tests on Al, Cu or Ru, a line moved by 0.02 eV on average and 0.07 at most with the holes twice as far apart, at the same coverage (6 holes, in PBEsol); by 0.01 eV on average and 0.02 at most with a finer k-mesh (6 holes, in PBEsol); by 0.04 eV on average and 0.14 at most with a cutoff of 600 eV and exact projectors (6 holes, in r²SCAN). At the top of a tall species the holes' distance moved one by 0.11 eV. No thicker slab of a metal was tested. No shift of a surface species from a free molecule was checked against measurements, and such a one also has the error of the face's vacuum level. The lines are for this coverage, and include the field of the species in the other cells. In three PBEsol tests outside metals, a quarter of the coverage moved a line by 0.14 to 0.37 eV, or 14 to 27% of the species' change to the vacuum level. A line also depends on its structure: bonds 0.02 Å shorter moved one molecule's Hf 4f by 0.22 eV.", "not_calculated": "The lines of 4 further sorts of atom in or beside the species.", "substrate": {"about": "Its own lines are of a hole in a supercell of 64 atoms of the bulk crystal, at the slab's calculated lattice. The scales' crystals have lattices of their own, so even a pure metal's line can differ a little from the one that sets its scale.", "binding_energy_eV": {"Mo 3d5/2": {"r²SCAN": 227.9, "RPBE": 227.9, "PBEsol": 227.9}}, "clean_face's_work_function_eV": {"r²SCAN": 4.63, "RPBE": 4.45, "PBEsol": 4.74}, "work_function_with_the_species_in_r²SCAN_eV": 3.52}, "lines": [{"line": "Hf 4f7/2", "atom": "Hf1", "which_is": "Hf in C14H20HfO, bonded to O, H and 7 C, and to Mo of the surface", "atoms_like_it_with_itself": 1, "bond_lengths_ang": {"O": [1.92], "H": [2.21], "C": "2.29 to 2.84", "surface Mo": [2.91]}, "height_over_the_clean_face's_outermost_heavy_atom_ang": 2.7, "binding_energy_eV": {"r²SCAN": 15.35, "RPBE": 15.24, "PBEsol": 15.15}, "shifts": [{"from": "free Hf(MeCp)2Me(OMe)'s Hf bonded to O and 11 C", "eV": {"r²SCAN": -0.84, "RPBE": -0.93, "PBEsol": -0.73}, "initial-state_part_in_r²SCAN_eV": 1.48, "final-state_part_in_r²SCAN_eV": -2.32}], "in_r²SCAN": {"bader_charge_without_and_with_the_hole_e": [2.07, 1.75], "species'_gain_of_bader_electrons_with_the_hole": 1.07, "correction_for_the_hole's_images_already_included_eV": 0.0}}, {"line": "C 1s", "atom": "C2", "which_is": "C in C14H20HfO, bonded to H and 2 C, and to 2 Mo of the surface", "atoms_like_it_with_itself": 3, "bond_lengths_ang": {"H": [1.09], "C": [1.47, 1.49], "surface Mo": [2.35, 2.48]}, "height_over_the_clean_face's_outermost_heavy_atom_ang": 2.1, "binding_energy_eV": {"r²SCAN": 284.1, "RPBE": 284.16, "PBEsol": 284.27}, "shifts": [{"from": "free Hf(MeCp)2Me(OMe)'s C bonded to H, 2 C and Hf (the weighted mean of 8 such atoms, at 289.82 eV in r²SCAN, which lie from 289.61 to 289.94)", "eV": {"r²SCAN": -1.08, "RPBE": -1.13, "PBEsol": -0.9}, "initial-state_part_in_r²SCAN_eV": 1.45, "final-state_part_in_r²SCAN_eV": -2.53}], "in_r²SCAN": {"bader_charge_without_and_with_the_hole_e": [-0.29, -1.21], "species'_gain_of_bader_electrons_with_the_hole": 0.81, "range_of_the_like_atoms'_initial-state_shifts_from_this_one_eV": [-0.09, 0.06], "correction_for_the_hole's_images_already_included_eV": 0.0}}, {"line": "O 1s", "atom": "O3", "which_is": "O in C14H20HfO, bonded to C and Hf", "atoms_like_it_with_itself": 1, "bond_lengths_ang": {"C": [1.39], "Hf": [1.92]}, "height_over_the_clean_face's_outermost_heavy_atom_ang": 3.9, "binding_energy_eV": {"r²SCAN": 531.32, "RPBE": 531.29, "PBEsol": 531.45}, "shifts": [{"from": "free Hf(MeCp)2Me(OMe)'s O bonded to C and Hf", "eV": {"r²SCAN": -0.49, "RPBE": -0.61, "PBEsol": -0.43}, "initial-state_part_in_r²SCAN_eV": 1.36, "final-state_part_in_r²SCAN_eV": -1.85}], "in_r²SCAN": {"bader_charge_without_and_with_the_hole_e": [-1.2, -0.71], "species'_gain_of_bader_electrons_with_the_hole": 0.78, "correction_for_the_hole's_images_already_included_eV": -0.03}}, {"line": "C 1s", "atom": "C4", "which_is": "C in C14H20HfO, bonded to 3 H and Hf, and to 2 Mo of the surface", "atoms_like_it_with_itself": 1, "bond_lengths_ang": {"H": [1.09, 1.1, 1.15], "Hf": [2.84], "surface Mo": [2.36, 2.39]}, "height_over_the_clean_face's_outermost_heavy_atom_ang": 2.1, "binding_energy_eV": {"r²SCAN": 283.89, "RPBE": 283.95, "PBEsol": 284.02}, "shifts": [{"from": "free Hf(MeCp)2Me(OMe)'s C bonded to 3 H and Hf", "eV": {"r²SCAN": 0.35, "RPBE": 0.23, "PBEsol": 0.45}, "initial-state_part_in_r²SCAN_eV": 2.95, "final-state_part_in_r²SCAN_eV": -2.6}], "in_r²SCAN": {"bader_charge_without_and_with_the_hole_e": [-0.54, -1.22], "species'_gain_of_bader_electrons_with_the_hole": 0.7, "correction_for_the_hole's_images_already_included_eV": 0.0}}, {"line": "C 1s", "atom": "C5", "which_is": "C in C14H20HfO, bonded to 2 C and Hf, and to Mo of the surface", "atoms_like_it_with_itself": 1, "bond_lengths_ang": {"C": [1.47, 1.47], "Hf": [2.29], "surface Mo": [2.33]}, "height_over_the_clean_face's_outermost_heavy_atom_ang": 2.2, "binding_energy_eV": {"r²SCAN": 283.19, "RPBE": 283.25, "PBEsol": 283.43}, "shifts": [{"from": "free Hf(MeCp)2Me(OMe)'s C bonded to H, 2 C and Hf (the mean of 4 such atoms, at 289.76 eV in r²SCAN, which lie from 289.61 to 289.86)", "eV": {"r²SCAN": -1.93, "RPBE": -1.99, "PBEsol": -1.69}, "initial-state_part_in_r²SCAN_eV": 1.0, "final-state_part_in_r²SCAN_eV": -2.93}], "in_r²SCAN": {"bader_charge_without_and_with_the_hole_e": [-0.53, -1.26], "species'_gain_of_bader_electrons_with_the_hole": 0.9, "correction_for_the_hole's_images_already_included_eV": 0.0}}, {"line": "C 1s", "atom": "C6", "which_is": "C in C14H20HfO, bonded to 3 C, and to Mo of the surface", "atoms_like_it_with_itself": 1, "bond_lengths_ang": {"C": [1.45, 1.47, 1.5], "surface Mo": [2.31]}, "height_over_the_clean_face's_outermost_heavy_atom_ang": 2.4, "binding_energy_eV": {"r²SCAN": 283.94, "RPBE": 283.96, "PBEsol": 284.12}, "shifts": [{"from": "free Hf(MeCp)2Me(OMe)'s C bonded to 3 C and Hf", "eV": {"r²SCAN": -1.43, "RPBE": -1.49, "PBEsol": -1.26}, "initial-state_part_in_r²SCAN_eV": 1.29, "final-state_part_in_r²SCAN_eV": -2.72}], "in_r²SCAN": {"bader_charge_without_and_with_the_hole_e": [-0.19, -1.19], "species'_gain_of_bader_electrons_with_the_hole": 0.9, "correction_for_the_hole's_images_already_included_eV": 0.0}}, {"line": "C 1s", "atom": "C7", "which_is": "C in C14H20HfO, bonded to H, 2 C and Hf, and to Mo of the surface", "atoms_like_it_with_itself": 1, "bond_lengths_ang": {"H": [1.11], "C": [1.42, 1.43], "Hf": [2.55], "surface Mo": [2.67]}, "height_over_the_clean_face's_outermost_heavy_atom_ang": 2.8, "binding_energy_eV": {"r²SCAN": 284.56, "RPBE": 284.55, "PBEsol": 284.62}, "shifts": [{"from": "free Hf(MeCp)2Me(OMe)'s C bonded to H, 2 C and Hf (the mean of 4 such atoms, at 289.85 eV in r²SCAN, which lie from 289.80 to 289.94)", "eV": {"r²SCAN": -0.66, "RPBE": -0.77, "PBEsol": -0.57}, "initial-state_part_in_r²SCAN_eV": 1.54, "final-state_part_in_r²SCAN_eV": -2.2}], "in_r²SCAN": {"bader_charge_without_and_with_the_hole_e": [-0.37, -1.33], "species'_gain_of_bader_electrons_with_the_hole": 0.68, "correction_for_the_hole's_images_already_included_eV": -0.02}}, {"line": "C 1s", "atom": "C8", "which_is": "C in C14H20HfO, bonded to H, 2 C and Hf", "atoms_like_it_with_itself": 3, "bond_lengths_ang": {"H": [1.08], "C": [1.41, 1.43], "Hf": [2.54]}, "height_over_the_clean_face's_outermost_heavy_atom_ang": 3.5, "binding_energy_eV": {"r²SCAN": 284.58, "RPBE": 284.56, "PBEsol": 284.63}, "shifts": [{"from": "free Hf(MeCp)2Me(OMe)'s C bonded to H, 2 C and Hf (the weighted mean of 8 such atoms, at 289.79 eV in r²SCAN, which lie from 289.61 to 289.94)", "eV": {"r²SCAN": -0.57, "RPBE": -0.7, "PBEsol": -0.52}, "initial-state_part_in_r²SCAN_eV": 1.44, "final-state_part_in_r²SCAN_eV": -2.01}], "in_r²SCAN": {"bader_charge_without_and_with_the_hole_e": [-0.2, -1.31], "species'_gain_of_bader_electrons_with_the_hole": 0.71, "range_of_the_like_atoms'_initial-state_shifts_from_this_one_eV": [-0.04, 0.04], "correction_for_the_hole's_images_already_included_eV": -0.02}}, {"line": "Mo 3d5/2", "atom": "Mo9", "which_is": "surface Mo bonded to H and 10 Mo, and to C and Hf of the species", "atoms_like_it_with_itself": 1, "bond_lengths_ang": {"H": [1.84], "Mo": "2.67 to 3.23", "species C": [2.39], "species Hf": [2.91]}, "height_over_the_clean_face's_outermost_heavy_atom_ang": 0.2, "binding_energy_eV": {"r²SCAN": 227.74, "RPBE": 227.75, "PBEsol": 227.75}, "shifts": [{"from": "the substrate's own line", "eV": {"r²SCAN": -0.15, "RPBE": -0.14, "PBEsol": -0.15}, "initial-state_part_in_r²SCAN_eV": -0.13, "final-state_part_in_r²SCAN_eV": -0.02}], "in_r²SCAN": {"bader_charge_without_and_with_the_hole_e": [0.2, -0.26], "correction_for_the_hole's_images_already_included_eV": 0.0}}, {"line": "Mo 3d5/2", "atom": "Mo10", "which_is": "surface Mo bonded to H and 10 Mo", "atoms_like_it_with_itself": 1, "bond_lengths_ang": {"H": [1.95], "Mo": "2.64 to 3.23"}, "height_over_the_clean_face's_outermost_heavy_atom_ang": 0.0, "binding_energy_eV": {"r²SCAN": 227.72, "RPBE": 227.71, "PBEsol": 227.7}, "shifts": [{"from": "the substrate's own line", "eV": {"r²SCAN": -0.18, "RPBE": -0.19, "PBEsol": -0.19}, "initial-state_part_in_r²SCAN_eV": -0.07, "final-state_part_in_r²SCAN_eV": -0.11}], "in_r²SCAN": {"bader_charge_without_and_with_the_hole_e": [0.12, -0.32], "correction_for_the_hole's_images_already_included_eV": 0.0}}, {"line": "Mo 3d5/2", "atom": "Mo11", "which_is": "surface Mo bonded to 10 Mo, and to 2 C of the species", "atoms_like_it_with_itself": 4, "bond_lengths_ang": {"Mo": "2.70 to 3.18", "species C": [2.31, 2.48]}, "height_over_the_clean_face's_outermost_heavy_atom_ang": 0.1, "binding_energy_eV": {"r²SCAN": 227.69, "RPBE": 227.69, "PBEsol": 227.69}, "shifts": [{"from": "the substrate's own line", "eV": {"r²SCAN": -0.2, "RPBE": -0.21, "PBEsol": -0.2}, "initial-state_part_in_r²SCAN_eV": -0.1, "final-state_part_in_r²SCAN_eV": -0.1}], "in_r²SCAN": {"bader_charge_without_and_with_the_hole_e": [0.25, -0.2], "range_of_the_like_atoms'_initial-state_shifts_from_this_one_eV": [-0.09, 0.28], "correction_for_the_hole's_images_already_included_eV": 0.0}}, {"line": "Mo 3d5/2", "atom": "Mo12", "which_is": "surface Mo bonded to H and 10 Mo, and to C of the species", "atoms_like_it_with_itself": 1, "bond_lengths_ang": {"H": [1.99], "Mo": "2.66 to 3.16", "species C": [2.36]}, "height_over_the_clean_face's_outermost_heavy_atom_ang": 0.0, "binding_energy_eV": {"r²SCAN": 227.74, "RPBE": 227.72, "PBEsol": 227.72}, "shifts": [{"from": "the substrate's own line", "eV": {"r²SCAN": -0.16, "RPBE": -0.17, "PBEsol": -0.17}, "initial-state_part_in_r²SCAN_eV": -0.05, "final-state_part_in_r²SCAN_eV": -0.11}], "in_r²SCAN": {"bader_charge_without_and_with_the_hole_e": [0.15, -0.3], "correction_for_the_hole's_images_already_included_eV": 0.0}}], "agreement_of_the_functionals": {"shifts_whose_sign_they_agree_on": 12, "shifts_whose_sign_they_disagree_on": 0, "their_mean_span": "0.15 eV, or 22% of the shifts' mean size"}, "clean_face's_top_atoms'_binding_energies_in_r²SCAN_eV": ["Mo bonded to 10 Mo, 0.0 Å deep: 227.71", "Mo bonded to 14 Mo, 2.1 Å deep: 228.03"], "structure": {"about": "In Å, with z along the outward normal. The atoms with lines are numbered, and the rest of the species and the slab's nearest atoms follow.", "cell_ang": [[12.963, 0.0, 0.0], [-6.1, 11.862, 0.0], [0.0, 0.0, 24.0]], "atoms": ["Hf1 0.00 0.00 0.00", "C2 -2.01 -4.12 -0.68", "O3 -1.25 0.86 1.18", "C4 0.18 2.76 -0.67", "C5 -1.32 -1.80 -0.49", "C6 -2.78 -1.88 -0.38", "C7 2.42 -0.79 0.07", "C8 2.38 0.46 0.75", "Mo9 -0.20 1.35 -2.57", "Mo10 -2.82 0.72 -2.73", "Mo11 -3.19 -1.96 -2.66", "Mo12 0.30 3.97 -2.69", "C 1.18 -1.04 1.97", "C 1.62 0.32 1.93", "C 1.34 1.37 2.95", "C 1.70 -1.72 0.85", "H 0.55 -1.46 2.74", "H 1.39 2.37 2.51", "H 2.07 1.32 3.76", "H 0.34 1.23 3.38", "H 2.89 1.36 0.42", "H 3.18 -1.07 -0.70", "H 1.60 -2.77 0.64", "C -3.20 -3.26 -0.55", "C -3.65 -0.92 0.39", "C -0.86 -3.18 -0.69", "H -4.12 -3.61 -0.09", "H -4.70 -1.16 0.25", "H -3.50 0.12 0.09", "H -3.41 -0.99 1.46", "H -1.49 0.96 -1.32", "H 0.07 -3.51 -0.25", "H -1.93 -5.03 -0.10", "H -0.74 2.88 -0.11", "H 0.95 2.40 0.03", "H 0.59 3.83 -0.72", "C -2.17 1.80 1.64", "H -2.74 2.23 0.80", "H -1.65 2.63 2.15", "H -2.87 1.35 2.34", "Mo 2.12 -0.90 -2.58", "Mo -0.91 -4.16 -2.76", "Mo -0.47 -1.50 -2.64", "Mo -3.51 -4.64 -2.59", "Mo -1.65 -0.35 -4.85", "Mo 1.39 2.88 -4.86", "Mo -3.94 1.80 -4.88", "Mo -5.46 0.20 -2.75", "Mo 2.96 4.52 -2.74", "Mo -4.32 -0.88 -4.89", "Mo -0.88 5.06 -4.88", "Mo -1.26 2.36 -4.86", "Mo 0.64 6.66 -2.73", "Mo -2.02 -3.06 -4.88", "Mo -5.87 -2.52 -2.76", "Mo -8.12 -0.35 -2.76", "Mo -2.45 3.47 -2.78", "Mo 2.58 1.82 -2.76", "Mo 1.00 0.17 -4.85", "Mo -11.15 -3.59 -2.77", "Mo 1.79 5.60 -4.86", "Mo -8.52 -3.05 -2.73", "Mo -4.69 -3.58 -4.86", "Mo -5.10 2.87 -2.74"]}, "run_times": ["the ground state of a slab in VASP, in PBEsol and then RPBE and then r²SCAN (124 atoms): 13,539 s on 16 vCPUs (AMD EPYC).", "a core hole of a slab in VASP, in PBEsol and then RPBE and then r²SCAN, 12 runs (124 atoms): 5,172 to 16,122 s each on 16 vCPUs (AMD EPYC, Intel Xeon)."]}